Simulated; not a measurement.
{"material": "amorphous SiO₂/largely crystalline HfO₂ with an oxide layer of 50% Ca and 50% Mg", "family": "dipole layers between amorphous silica and largely crystalline hafnia", "design": {"dopant": "Mg", "codopant": "Ca", "share": 50}, "added_cations_1e14_per_cm2": {"Ca": 3.63, "Mg": 3.63}, "method": "Learned potentials made this structure. NEP89 quenched the two films, and PET-MAD relaxed them, and then, with every mass set to 25 u, melted the middle of the stack at 5000 K, held it at 3200 K for 4.5 ps, cooled it to 1400 K in 9 ps and then to 100 K, and relaxed it. r²SCAN at 500 eV (PAW, Γ point, dipole correction) then relaxed it for up to 12 steps, towards 0.12 eV/Å. Atoms tagged 0 stayed where the potentials put them, and those tagged 2 moved as one body. The undoped stacks' and crystalline oxides' values were calculated beforehand in the DFT code, with the same PAW files. A threshold shift is the vacuum step of a blank, which is the same stack with a layer of HfO₂, less this stack's.", "check_against_measurements": "This method missed its check: for six elements, differences between mean shifts were 0.32 V off, where 0.25 was allowed and predicting no change gives 0.44. That supports a large change's direction, and not its size. The other quantities are unchecked. No measured shift was compared for Ca.", "limits": "There is no silicon channel, gate metal or fixed charge, and the layer was put at the interface by hand. The potentials have no explicit long-range electrostatics. PET-MAD's energies favour large dipoles more than r²SCAN's do, so it probably exaggerates differences between layers. The slab's free faces can set its gap. The melt's height is fixed by an assumed volume for each oxide, which the added thickness mostly repeats.", "note": "This is one small glass. Its step scatters from glass to glass by 0.6 to 1.2 V, depending on the layer, so only the mean of many is a prediction. A state's shares are as the DFT code divides it among the atoms, and another division would give other shares.", "zero_of_the_shifts": "The blank only adds HfO₂ to HfO₂, which should shift nothing, yet its vacuum step lies 0.26 ± 0.05 V from that of the stack with no layer, for an unknown cause. So the zero of these shifts is unsure by about that much, and those from the blank were mostly more negative than the measured ones.", "threshold_shift_of_all_cells_V": {"mean": -0.598, "standard_error": 0.076, "cells": 128, "mean_from_the_stack_with_no_layer": -0.333}, "r2SCAN": {"vacuum_step_hafnia_less_silica_eV": -0.688, "slab_gap_eV": 4.322, "highest_filled_state_shares": {"O": 0.95, "Si": 0.01, "Hf": 0.04, "Ca": 0.0, "Mg": 0.0}, "lowest_empty_state_shares": {"O": 0.4, "Si": 0.0, "Hf": 0.6, "Ca": 0.0, "Mg": 0.0}, "threshold_shift_V": -1.218, "largest_force_left_eV_per_angstrom": 0.11, "dopants": {"Ca": {"effective_coordination_number": 5.26, "oxygen_bond_angstrom": 2.351, "share_of_its_oxygens_on_Si": 0.58, "share_of_its_oxygens_on_Hf": 0.53}, "Mg": {"effective_coordination_number": 4.67, "oxygen_bond_angstrom": 2.047, "share_of_its_oxygens_on_Si": 0.44, "share_of_its_oxygens_on_Hf": 0.69}}, "Si_O_Si_bridges": 41, "oxygens_on_one_Si": 14, "O_O_bonds": 0}, "structure_from_the_learned_potentials": {"cell_angstrom": [10.5, 10.5, 28.0], "elements": "O O O O O Si O Si O O O O Si O Si O Si O Si O O O O Si O Si Si Si O Si O O O Si O Si Si O Si Si O O Si O O Si O Si O O O O O O O Si Si O O O O Si O O O O O O Si O O Si O Hf O O O O Hf Hf O O Hf O O Hf O O Hf O Hf O O O O O Hf O Hf O O O O O O O Hf O O O Hf Hf Hf O O Hf O Hf Hf O O O Hf Hf Hf O O O O O O Hf Hf Hf O O Hf O O O O O O Hf O Ca O Ca O Ca O Mg O Mg Ca O O O Mg Mg", "tags": "0001011101010110011000000001011011100000001011011100110001011111101111011222212112112211212122221211222212212112211212122211112221121112111112121111111111111111", "positions_angstrom": [[1.98, 3.914, 7.89], [7.871, 2.614, 8.008], [5.545, 5.747, 6.512], [5.835, 8.512, 10.551], [4.013, 0.08, 5.932], [1.697, 1.415, 12.326], [3.627, 4.449, 10.631], [3.586, 0.943, 14.61], [9.98, 6.447, 5.13], [1.492, 4.753, 15.001], [4.756, 4.007, 8.279], [8.272, 1.932, 10.485], [0.583, 4.335, 8.619], [7.592, 9.732, 9.162], [2.168, 8.217, 11.459], [0.914, 9.46, 8.869], [7.845, 2.907, 6.393], [3.095, 0.91, 13.02], [2.122, 0.017, 9.555], [8.814, 4.104, 5.872], [8.344, 1.584, 5.557], [6.611, 7.559, 8.189], [1.002, 4.284, 5.476], [5.262, 9.753, 6.548], [1.362, 9.98, 6.356], [8.335, 0.04, 6.08], [10.143, 5.045, 5.97], [1.029, 4.355, 13.505], [5.351, 8.254, 5.924], [8.395, 4.999, 13.815], [1.501, 2.95, 12.81], [2.798, 0.661, 8.183], [9.911, 4.455, 13.388], [6.583, 9.505, 11.679], [6.034, 0.469, 11.232], [9.176, 7.733, 5.768], [5.084, 4.227, 6.71], [10.095, 8.07, 7.065], [2.203, 3.553, 6.302], [0.196, 9.522, 7.421], [6.27, 3.27, 6.142], [4.989, 9.603, 8.135], [6.851, 1.861, 11.342], [9.394, 0.018, 7.335], [8.382, 6.88, 11.038], [5.075, 4.189, 9.905], [2.123, 1.965, 5.997], [2.297, 5.357, 10.931], [8.235, 9.615, 11.842], [6.043, 5.481, 10.346], [6.756, 10.362, 6.419], [8.835, 9.25, 5.151], [2.806, 6.878, 10.684], [3.085, 8.221, 12.806], [10.26, 2.956, 8.792], [2.582, 0.539, 6.584], [6.294, 7.138, 6.642], [2.798, 9.398, 10.492], [7.734, 7.048, 5.961], [7.491, 4.844, 12.404], [8.429, 4.472, 9.864], [7.652, 5.462, 10.902], [7.671, 4.213, 14.995], [1.819, 5.378, 12.475], [1.757, 1.195, 10.649], [10.331, 5.324, 7.573], [5.831, 2.944, 10.635], [1.011, 5.013, 10.01], [8.709, 2.962, 9.327], [8.53, 6.591, 14.122], [3.7, 4.014, 5.894], [6.251, 8.938, 9.0], [6.934, 2.062, 17.079], [1.691, 7.28, 21.342], [5.189, 0.597, 22.87], [10.441, 0.911, 21.044], [5.188, 3.404, 22.808], [10.326, 2.192, 17.183], [8.692, 2.03, 21.337], [3.393, 8.154, 14.814], [6.089, 8.831, 13.041], [1.689, 0.598, 22.865], [3.634, 3.393, 18.653], [8.674, 9.876, 18.756], [5.192, 8.658, 22.816], [5.192, 7.282, 21.347], [7.089, 9.901, 16.769], [2.916, 4.932, 17.525], [3.442, 9.946, 22.441], [1.633, 7.564, 19.229], [10.443, 9.948, 22.44], [3.514, 1.855, 17.443], [3.44, 0.912, 21.05], [8.691, 5.845, 22.867], [5.186, 5.844, 22.87], [6.945, 8.69, 20.865], [1.568, 6.03, 16.558], [10.441, 6.164, 21.048], [8.621, 0.779, 17.182], [5.17, 7.478, 19.173], [1.689, 5.844, 22.863], [3.44, 6.165, 21.047], [1.687, 3.405, 22.803], [6.94, 6.165, 21.055], [3.229, 7.621, 16.942], [3.434, 3.434, 20.853], [10.438, 4.694, 22.432], [1.885, 10.053, 18.551], [10.44, 8.685, 20.862], [8.687, 2.103, 19.165], [1.593, 1.15, 17.278], [3.437, 4.694, 22.434], [5.19, 2.03, 21.341], [8.549, 1.144, 15.146], [7.102, 7.224, 17.14], [6.942, 9.948, 22.446], [5.224, 2.15, 19.322], [1.69, 2.029, 21.334], [6.813, 8.828, 18.533], [1.694, 8.656, 22.811], [8.689, 3.406, 22.806], [10.436, 3.436, 20.849], [8.997, 0.428, 13.371], [8.801, 6.264, 17.657], [0.052, 8.886, 18.684], [10.486, 10.158, 16.912], [6.939, 3.439, 20.855], [6.941, 0.915, 21.056], [8.692, 8.657, 22.819], [4.93, 1.773, 14.978], [0.566, 8.194, 11.625], [6.939, 4.695, 22.439], [6.844, 3.211, 18.728], [3.452, 8.624, 18.726], [8.812, 7.401, 19.224], [8.696, 0.598, 22.867], [10.226, 3.447, 18.715], [1.611, 2.561, 19.077], [2.146, 1.153, 15.375], [5.394, 4.439, 18.255], [9.239, 9.141, 14.212], [3.449, 8.688, 20.86], [8.38, 4.604, 18.649], [8.692, 7.284, 21.347], [10.338, 7.532, 17.088], [7.048, 8.253, 15.0], [4.051, 9.966, 15.228], [9.309, 8.664, 9.969], [1.497, 7.542, 15.062], [5.011, 6.998, 12.214], [0.078, 5.065, 17.545], [6.894, 2.417, 14.884], [7.398, 1.863, 12.877], [5.248, 0.8, 16.92], [5.0, 6.147, 17.004], [4.906, 6.935, 14.745], [5.028, 9.861, 18.317], [0.345, 0.663, 12.795], [0.06, 8.749, 15.534], [9.368, 7.745, 12.73]]}, "structure_after_r2SCAN": {"cell_angstrom": [10.5, 10.5, 28.0], "elements": "O O O O O Si O Si O O O O Si O Si O Si O Si O O O O Si O Si Si Si O Si O O O Si O Si Si O Si Si O O Si O O Si O Si O O O O O O O Si Si O O O O Si O O O O O O Si O O Si O Hf O O O O Hf Hf O O Hf O O Hf O O Hf O Hf O O O O O Hf O Hf O O O O O O O Hf O O O Hf Hf Hf O O Hf O Hf Hf O O O Hf Hf Hf O O O O O O Hf Hf Hf O O Hf O O O O O O Hf O Ca O Ca O Ca O Mg O Mg Ca O O O Mg Mg", "tags": "0001011101010110011000000001011011100000001011011100110001011111101111011222212112112211212122221211222212212112211212122211112221121112111112121111111111111111", "positions_angstrom": [[1.98, 3.914, 7.89], [7.871, 2.614, 8.008], [5.545, 5.747, 6.512], [5.805, 8.489, 10.494], [4.013, 0.08, 5.932], [1.69, 1.285, 12.222], [3.627, 4.38, 10.628], [3.486, 0.711, 14.45], [9.98, 6.447, 5.13], [1.463, 4.517, 14.902], [4.756, 4.007, 8.279], [8.262, 1.861, 10.437], [0.583, 4.335, 8.619], [7.587, 9.742, 9.084], [2.176, 8.144, 11.327], [0.914, 9.46, 8.869], [7.845, 2.907, 6.393], [3.061, 0.665, 12.846], [2.132, -0.023, 9.515], [8.814, 4.104, 5.872], [8.344, 1.584, 5.557], [6.611, 7.559, 8.189], [1.002, 4.284, 5.476], [5.262, 9.753, 6.548], [1.362, 9.98, 6.356], [8.335, 0.04, 6.08], [10.143, 5.045, 5.97], [1.044, 4.17, 13.405], [5.351, 8.254, 5.924], [8.46, 4.746, 13.774], [1.604, 2.828, 12.688], [2.798, 0.661, 8.183], [9.918, 4.173, 13.233], [6.457, 9.51, 11.637], [5.908, 0.462, 11.15], [9.176, 7.733, 5.768], [5.084, 4.227, 6.71], [10.095, 8.07, 7.065], [2.203, 3.553, 6.302], [0.196, 9.522, 7.421], [6.27, 3.27, 6.142], [4.989, 9.603, 8.135], [6.826, 1.793, 11.271], [9.394, 0.018, 7.335], [8.376, 6.798, 11.09], [5.072, 4.154, 9.894], [2.123, 1.965, 5.997], [2.298, 5.287, 10.907], [8.091, 9.652, 11.694], [6.042, 5.441, 10.358], [6.756, 10.362, 6.419], [8.835, 9.25, 5.151], [2.83, 6.79, 10.599], [3.043, 8.149, 12.687], [10.26, 2.956, 8.792], [2.582, 0.539, 6.584], [6.294, 7.138, 6.642], [2.827, 9.327, 10.394], [7.734, 7.048, 5.961], [7.486, 4.729, 12.412], [8.431, 4.43, 9.879], [7.64, 5.383, 10.925], [7.75, 3.975, 14.986], [1.781, 5.292, 12.433], [1.751, 1.154, 10.56], [10.331, 5.324, 7.573], [5.847, 2.914, 10.578], [0.985, 5.003, 10.01], [8.714, 2.928, 9.325], [8.715, 6.305, 14.165], [3.7, 4.014, 5.894], [6.25, 8.943, 8.973], [6.808, 1.613, 16.785], [1.562, 6.724, 20.982], [5.06, 0.041, 22.509], [10.312, 0.354, 20.683], [5.059, 2.848, 22.447], [10.206, 1.792, 16.858], [8.563, 1.474, 20.976], [3.338, 7.903, 14.661], [5.982, 8.814, 12.984], [1.56, 0.041, 22.504], [3.515, 2.927, 18.332], [8.57, 9.375, 18.504], [5.064, 8.101, 22.455], [5.063, 6.725, 20.986], [6.999, 9.469, 16.524], [2.804, 4.541, 17.348], [3.313, 9.389, 22.081], [1.51, 7.004, 18.801], [10.314, 9.391, 22.079], [3.39, 1.38, 17.148], [3.312, 0.355, 20.689], [8.562, 5.288, 22.506], [5.057, 5.287, 22.509], [6.816, 8.133, 20.504], [1.505, 5.776, 16.487], [10.312, 5.607, 20.687], [8.508, 0.347, 16.98], [5.066, 6.963, 18.84], [1.56, 5.287, 22.502], [3.312, 5.608, 20.686], [1.558, 2.848, 22.442], [6.811, 5.609, 20.694], [3.219, 7.197, 16.668], [3.305, 2.877, 20.492], [10.309, 4.137, 22.071], [1.776, 9.553, 18.231], [10.312, 8.128, 20.501], [8.56, 1.61, 18.818], [1.457, 0.722, 17.002], [3.308, 4.138, 22.073], [5.061, 1.473, 20.98], [8.438, 0.802, 14.972], [6.966, 6.793, 16.786], [6.813, 9.391, 22.085], [5.105, 1.663, 18.974], [1.561, 1.473, 20.973], [6.731, 8.294, 18.24], [1.565, 8.099, 22.45], [8.561, 2.849, 22.445], [10.307, 2.879, 20.488], [8.973, 0.242, 13.201], [8.666, 5.758, 17.201], [-0.08, 8.399, 18.374], [10.352, 9.754, 16.663], [6.81, 2.882, 20.494], [6.812, 0.358, 20.695], [8.564, 8.1, 22.458], [4.836, 1.536, 14.765], [0.575, 8.069, 11.466], [6.81, 4.138, 22.078], [6.713, 2.767, 18.403], [3.38, 8.2, 18.426], [8.634, 6.852, 18.842], [8.567, 0.042, 22.506], [10.1, 3.02, 18.378], [1.481, 2.063, 18.741], [1.983, 0.92, 15.093], [5.268, 3.943, 17.858], [9.245, 8.886, 13.909], [3.321, 8.131, 20.499], [8.253, 4.121, 18.247], [8.563, 6.727, 20.987], [10.175, 7.124, 16.765], [7.053, 7.978, 14.764], [3.901, 9.744, 15.163], [9.241, 8.647, 9.973], [1.455, 7.266, 14.87], [4.968, 6.939, 12.075], [-0.0, 4.685, 17.333], [6.838, 2.138, 14.762], [7.372, 1.775, 12.797], [5.144, 0.346, 16.67], [4.921, 5.682, 16.644], [4.855, 6.694, 14.432], [4.955, 9.389, 18.072], [0.299, 0.576, 12.617], [-0.042, 8.384, 15.278], [9.579, 7.375, 12.659]]}, "run_times": ["melt and quench of 2 cells with the learned potential PET-MAD, 64 runs (160 atoms): 2,110 to 10,808 s each on 4 vCPUs (AMD EPYC, Intel Xeon).", "r²SCAN relaxation, 128 runs (160 atoms): 82 to 822 s each on 16 vCPUs (AMD EPYC, Intel Xeon).", "HSE06 single point, 4 runs (160 atoms): 378 to 899 s each on 16 vCPUs (AMD EPYC, Intel Xeon)."]}